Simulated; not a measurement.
{"formula": "Zr3Pd4Bi2Sb2", "space_group": "I-42m", "property": "band gap", "method": {"name": "HSE06, without phonons or spin–orbit coupling, but for the values that name the coupling", "program": "dft", "known_error": "In our tests on nine compounds of Pd, Pt or Ir without moments, none an oxide, fluoride or chloride, HSE06 missed the measured gap by 0.3 eV on average, either way."}, "notes": ["The change that spin–orbit coupling makes to the gap is from HSE06 made self-consistent with it.", "Coordinates of k are in the reciprocal axes of the conventional cell."], "structure": {"cell": {"a": 6.389, "c": 12.739}, "sites": [["Zr", "2a", 0, 0, 0], ["Zr", "4d", 0, 0.5, 0.25], ["Pd", "8i", 0.2383, 0.2383, 0.1331], ["Bi", "4c", 0, 0.5, 0], ["Sb", "4e", 0, 0, 0.2604]], "relaxed_in": "r²SCAN", "starting_structure": "a calculated one from the Open Quantum Materials Database"}, "values": {"band_gap_eV": 0.59, "gap_type": "indirect", "valence_top_at": "zone-boundary point k = (0.5, 0.5, 0)", "conduction_bottom_at": "zone-boundary point k = (0, 0, 1)", "least_direct_gap_eV": 1.31, "least_direct_gap_at": "Γ", "band_gap_with_spin_orbit_eV": 0.58, "least_direct_gap_with_spin_orbit_eV": 1.25}, "ground_state": {"method": "r²SCAN", "program": "dft", "energy_above_hull_meV_per_atom": 0, "band_gap_eV": 0.5, "band_gap_with_spin_orbit_eV": 0.49, "magnetic_order": "none"}, "run_times": {"this_property": ["HSE06 single point with band energies (11 atoms, 75 k-points, bands at 8 k-points): 79 s on 16 vCPUs (AMD EPYC).", "HSE06 single point (11 atoms, 16 k-points): 14 s on 16 vCPUs (AMD EPYC).", "HSE06+SOC single point (11 atoms, 16 k-points): 1.8 min on 16 vCPUs (AMD EPYC).", "Together these used 53 vCPU-minutes."]}}